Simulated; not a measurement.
{"formula": "CsNpO4", "space_group": "P4/mmm", "property": "relaxed structure and formation energy", "method": {"name": "r²SCAN", "program": "dft", "known_error": "On compounds of Pa to Cm in our tests, with or without rVV10, it missed over 50 measured formation enthalpies by 0.07 to 0.08 eV per atom and 147 volumes by 2.2% on average."}, "notes": ["A learned potential took the relaxation's first steps, and DFT finished it. No distortion of lower symmetry was looked for, except any that an order of spins or orbitals brings, so the crystal may be unstable against one.", "The values with spin–orbit coupling rest on a further run, with no atom moved. All the others leave it out. With Pa to Cm we haven't tested the coupling's effect on the formation energy against measurement, and it can differ much between functionals and between programs.", "The hull is built from a list of measured and predicted phases of these elements, in the same method. Most of those were relaxed by a learned potential and then loosely by DFT, which in a few left the potential's cell as it was.", "In our tests the cohesive energies of Th to Cm missed by up to 1 eV per atom.", "A label such as O1 counts that element's sites, in the structure's order.", "The formation energy is relative to bcc Cs, α-Np and O₂ molecules.", "Neptunium has no stable isotope, so this crystal is radioactive.", "Where empty 5f levels set the gap, that in r²SCAN can be far narrower than a hybrid functional's, and we haven't tested it against measurement.", "With spin–orbit coupling a gap in r²SCAN is usually too narrow, so it needn't be nearer the real one than the gap without."], "caution": "Some of these results are doubtful; see the notes after them.", "structure": {"cell": {"a": 4.209, "c": 6.45}, "sites": [["Cs", "1a", 0, 0, 0], ["Np", "1d", 0.5, 0.5, 0.5], ["O", "2e", 0, 0.5, 0.5], ["O", "2h", 0.5, 0.5, 0.217]], "relaxed_in": "r²SCAN", "before_relaxation": {"source": "a calculated one from the Alexandria database", "space_group": "P4/mmm", "cell": {"a": 4.227, "c": 6.67}, "sites": [["Cs", "1a", 0, 0, 0], ["Np", "1d", 0.5, 0.5, 0.5], ["O", "2e", 0, 0.5, 0.5], ["O", "2h", 0.5, 0.5, 0.221]]}}, "values": {"formation_energy_eV_per_atom": -2.613, "energy_above_hull_meV_per_atom": 26, "cohesive_energy_eV_per_atom": 5.35, "band_gap_eV": 1.01, "gap_is_direct": false, "least_direct_gap_eV": 1.12, "density_g_per_cm3": 6.31, "volume_Å3_per_atom": 19.05, "magnetic_order": "none", "formation_energy_with_spin_orbit_eV_per_atom": -2.664, "band_gap_with_spin_orbit_eV": 0.45, "least_direct_gap_with_spin_orbit_eV": 0.79, "dimensions_of_bonding": 3, "is_polar": false, "nearest_neighbours_Å": {"Np–O": 1.83, "Cs–O": 3.29}, "neighbours": {"Cs": "16 O (8 at 3.29 and 8 at 3.85 Å)", "Np": "6 O (2 at 1.83 and 4 at 2.10 Å, the nearest two 180° apart) [NpO₆ octahedron, uneven bonds]", "O1": "2 Np at 2.10 Å (180° apart) and 4 Cs at 3.85 Å", "O2": "1 Np at 1.83 Å and 4 Cs at 3.29 Å"}, "lowest_mixture_of_other_formulas": [{"formula": "Cs2Np2O7", "space_group": "Pbam", "share_of_atoms": 0.917, "formation_energy_eV_per_atom": -2.848, "structure_is_by_analogy": true}, {"formula": "O2", "space_group": "C2/m", "share_of_atoms": 0.083, "formation_energy_eV_per_atom": -0.028, "structure_is_from": "the Materials Project"}], "energy_above_that_mixture_meV_per_atom": 0}, "notes_on_the_results": {"notes": ["Through its 6 O, Np shares corners with 4 Np (Np–O–Np 180°). That count leaves out Cs.", "The crystal lies 26 meV per atom above another structure of this formula, one built by analogy with a form of BaNpO₄, in space group P2_1/c. That structure has a formation energy of −2.639 eV per atom and 18.7 Å³ per atom, and is listed with 24 atoms in its primitive cell. On its own mesh of k-points, that structure's gap is 1.5 eV in r²SCAN.", "The relaxed crystal is itself among the listed phases, one from Alexandria.", "No moments survive from a start with parallel spins.", "The band gap is indirect, from Γ to A. The least direct gap lies at Γ."]}, "run_times": {"relaxation_and_ground_state": ["The learned potential PET-OMat, first guess at the structure, which DFT may not use (6 atoms): 7 s on 4 vCPUs (Intel Xeon).", "r²SCAN single point, 4 runs (6 atoms): from 6 s (75 k-points) to 20 s (72 k-points, spin-polarised) on 4 vCPUs, summing to 50 s.", "r²SCAN relaxation (6 atoms, 72 k-points, 6 steps): 14 s on 4 vCPUs (AMD EPYC).", "r²SCAN single point with band energies, 2 runs (6 atoms, 72 k-points): 7 s (bands at 6 k-points) and 11 s (bands at 79 k-points) on 4 vCPUs (Intel Xeon).", "r²SCAN+SOC single point with band energies (6 atoms, 75 k-points, bands at 12 k-points): 29 s on 4 vCPUs (Intel Xeon).", "r²SCAN+SOC single point with band energies (6 atoms, 75 k-points, with a search for the band edges over many further k-points): 22 s on 16 vCPUs (Intel Xeon).", "Together these used 14 vCPU-minutes."]}}